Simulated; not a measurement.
{"formula": "CuBSe2", "space_group": "I-42d", "property": "relaxed structure and formation energy", "method": {"name": "r²SCAN", "program": "dft", "known_error": "On compounds other than oxides and halides in our tests, it missed measured formation enthalpies by 0.06 eV per atom and volumes by 1.6% on average. Its competing phases and elements may have used one too. Put on one zero, their energies agreed within 0.13 meV per atom in nine of ten, but about one magnetic run in fifty ended in another state."}, "notes": ["A learned potential took the relaxation's first steps, and DFT finished it. No distortion of lower symmetry was looked for, except any that an order of spins or orbitals brings, so the crystal may be unstable against one.", "The hull is built from a list of measured and predicted phases of these elements, in the same method. Most of those were relaxed by a learned potential and then loosely by DFT, which in a few left the potential's cell as it was.", "In our tests the cohesive energies of 22 transition metals missed by 0.4 eV per atom on average, and a compound carries its elements' errors in proportion.", "The formation energy is relative to fcc Cu, α-rhombohedral B and trigonal Se.", "Our list of phases has no other structure of this formula, so none was compared.", "r²SCAN puts Cu's and Ag's filled d levels too high, so such a compound's gap is typically 0.6 to 1.1 eV too narrow, and can close."], "structure": {"cell": {"a": 5.287, "c": 9.67}, "sites": [["Cu", "4a", 0, 0, 0], ["B", "4b", 0, 0, 0.5], ["Se", "8d", 0.2963, 0.25, 0.125]], "relaxed_in": "r²SCAN", "before_relaxation": {"source": "a calculated one from the Materials Project", "space_group": "I-42d", "cell": {"a": 5.286, "c": 9.673}, "sites": [["Cu", "4a", 0, 0, 0], ["B", "4b", 0, 0, 0.5], ["Se", "8d", 0.2962, 0.25, 0.125]]}}, "values": {"formation_energy_eV_per_atom": -0.186, "energy_above_hull_meV_per_atom": 42, "cohesive_energy_eV_per_atom": 3.97, "band_gap_eV": 1.71, "gap_is_direct": true, "least_direct_gap_eV": 1.71, "density_g_per_cm3": 5.71, "volume_Å3_per_atom": 16.89, "magnetic_order": "none", "dimensions_of_bonding": 3, "is_polar": false, "nearest_neighbours_Å": {"B–Se": 2.09, "Cu–Se": 2.38}, "neighbours": {"Cu": "4 Se at 2.38 Å [CuSe₄ tetrahedron, angles 105 to 119°]", "B": "4 Se at 2.09 Å", "Se": "2 B at 2.09 Å (118° apart) and 2 Cu at 2.38 Å"}, "shortest_distances_of_other_pairs_Å": {"Cu–Cu": 3.58}, "lowest_mixture_of_other_formulas": [{"formula": "Cu3BSe4", "space_group": "I-42m", "share_of_atoms": 0.667, "formation_energy_eV_per_atom": -0.224, "structure_is_from": "Alexandria"}, {"formula": "BSe", "space_group": "C2/m", "share_of_atoms": 0.333, "formation_energy_eV_per_atom": -0.238, "structure_is_from": "our own calculations"}], "energy_above_that_mixture_meV_per_atom": 42}, "notes_on_the_results": {"notes": ["Through its 4 Se, Cu shares corners with 4 Cu (Cu–Se–Cu 98°) and 8 B. Through its 4 Se, B shares corners with 8 Cu and 4 B (B–Se–B 118°).", "The relaxed crystal is itself among the listed phases, one from the Materials Project, and the Materials Project or the COD lists a sample in its space group.", "No moments survive from a start with parallel spins.", "The band gap is direct, at Γ."]}, "run_times": {"relaxation_and_ground_state": ["r²SCAN single point, 2 runs (8 atoms): 5 s (75 k-points, spin-polarised) and 7 s (288 k-points) on 4 vCPUs (AMD EPYC).", "r²SCAN relaxation (8 atoms, 75 k-points, 5 steps): 6 s on 4 vCPUs (AMD EPYC).", "r²SCAN single point with band energies, 2 runs (8 atoms, 75 k-points): 5 s (bands at 3 k-points) and 6 s (bands at 61 k-points) on 4 vCPUs (AMD EPYC).", "Together these used 1.9 vCPU-minutes."]}}